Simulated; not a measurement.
{"formula": "Pb5MnS6", "space_group": "C2/m", "property": "band gap", "method": {"name": "HSE06, without phonons or spin–orbit coupling, but for the values that name the coupling", "program": "dft", "known_error": "In our tests on 44 magnetic insulators of 3d metals, HSE06 missed the measured gap, mostly an edge of absorption, by 0.7 eV on average, and was usually too wide."}, "notes": ["Whether the gap is direct is judged in the zone of the magnetic cell, which is twice as large as the crystal's primitive cell and folds its bands.", "That is with the moments along c, and is only an estimate, since a magnet's band edges may be other states in the two methods.", "The remaining notes are on the crystal's structure and ground state.", "r²SCAN+rVV10 can choose the wrong magnetic order, or give one to a crystal that really has none."], "structure": {"cell": {"a": 7.169, "b": 12.27, "c": 7.14, "beta": 109.36}, "sites": [["Pb", "2a", 0, 0, 0], ["Pb", "4g", 0, 0.3345, 0], ["Pb", "4h", 0, 0.1689, 0.5], ["Mn", "2d", 0, 0.5, 0.5], ["S", "4i", 0.2722, 0, 0.7482], ["S", "8j", 0.2253, 0.3491, 0.7259]], "relaxed_in": "r²SCAN+rVV10", "starting_structure": "a calculated one from the Alexandria database"}, "values": {"band_gap_eV": 1.4, "gap_type": "indirect", "least_direct_gap_eV": 1.53, "band_gap_with_spin_orbit_eV": 1.0}, "ground_state": {"method": "r²SCAN+rVV10", "program": "dft", "energy_above_hull_meV_per_atom": 35, "band_gap_eV": 1.1, "band_gap_with_spin_orbit_eV": 0.7, "magnetic_order": "antiferromagnetic"}, "notes_on_the_results": {"notes": ["The gap with spin–orbit coupling is HSE06's, less the 0.40 eV that the coupling takes from the gap in r²SCAN+rVV10 on this structure."]}, "run_times": {"this_property": ["HSE06 single point with band energies (24 atoms, 12 k-points, bands at 6 k-points, spin-polarised): 56 s on 16 vCPUs (AMD EPYC).", "PBEsol+U single point (24 atoms, 4 k-points, spin-polarised): 8 s on 4 vCPUs (Intel Xeon).", "HSE06 single point (24 atoms, 12 k-points, spin-polarised): 41 s on 16 vCPUs (Intel Xeon).", "Together these used 26 vCPU-minutes."]}}